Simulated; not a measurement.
{"formula": "UO2Cl2", "space_group": "Pnma", "property": "lattice thermal conductivity", "of": {"temperature_K": 300}, "method": {"name": "the phonons' Boltzmann equation with three-phonon, four-phonon and isotope scattering, and wave-like tunnelling between branches, on forces from r²SCAN", "program": "The DFT code, and phono3py 4.13, with our own scripts for the force constants, the four-phonon rates and the isotopes' scattering", "known_error": "In our test of r²SCAN near 300 K on 44 crystals that are bonded in three dimensions, it lay typically 13% above single crystals' measured values and 50% above polycrystals', and one in ten was off by a factor of 2. Our first tests had four-phonon rates from the quartic constants alone. With this record's method, on r²SCAN's or r²SCAN+rVV10's forces from the DFT code, 68 crystals' conductivities near 300 K lay a median of 12% above their measured values, and missed them by a factor of 1.3 on average. Most of those have no molecular ion."}, "notes": ["The conductivity is a mean over directions, for the perfect lattice as it is at 0 K, whether or not that survives to this temperature.", "The force constants were fitted to the forces in 70 randomly displaced supercells, with Born charges found by perturbation theory with r²SCAN.", "The strongest bonds set the cubic forces' share, which says little of a loosely held atom.", "The carriers' medians are weighted by the heat that each mode carries, and that of the free path needn't be the product of the other two. These medians follow whichever modes still carry the heat, so more scattering can raise them.", "The carriers' speed along a direction is only its part that way, and the figures that name no direction are of the mean.", "Branches are counted from the lowest at each wavevector.", "The phonons' mesh has 315 wavevectors, and a listed mode's share of the heat is that of all its equivalent wavevectors together. The modes nearest Γ also stand for the longer waves that the mesh misses, so their shares, and those of the lowest frequencies, depend on the mesh.", "Tunnelling between branches is in the conductivity, and is left out of the shares of the heat and of the medians.", "An element's sites are numbered in the order in which the structure lists them.", "Wavevectors q are in the reciprocal axes of the conventional cell.", "The vibrations are calculated without spin–orbit coupling, which can shift them with such heavy atoms.", "The remaining notes are on the crystal's structure and ground state.", "Where empty 5f levels set the gap, that in r²SCAN can be far narrower than a hybrid functional's, and we haven't tested it against measurement.", "With spin–orbit coupling a gap in r²SCAN is usually too narrow, so it needn't be nearer the real one than the gap without."], "structure": {"cell": {"a": 5.792, "b": 8.471, "c": 8.79}, "sites": [["U", "4c", 0.0665, 0.25, 0.0699], ["O", "4c", 0.2999, 0.25, 0.9449], ["O", "4c", 0.3334, 0.25, 0.2908], ["Cl", "8d", 0.1824, 0.558, 0.1256]], "relaxed_in": "r²SCAN", "starting_structure": "a measured one from the Crystallography Open Database"}, "values": {"conductivity_W_per_m_K": 1.8, "conductivity_by_axis_W_per_m_K": {"a": 1.2, "b": 3.0, "c": 1.3}, "isotopically_pure_conductivity_W_per_m_K": 1.9, "conductivity_in_100_nm_grains_W_per_m_K": 1.5, "conductivity_by_axis_within_one_100_nm_grain_W_per_m_K": {"a": 0.96, "b": 2.5, "c": 0.98}, "frequency_below_which_heat_is_carried_in_100_nm_grains_cm-1": {"50%": 51, "90%": 252}, "percent_of_heat_by_the_lowest_three_branches_in_100_nm_grains": 43, "lattice_thermal_diffusivity_mm2_per_s": 1.1, "isochoric_heat_capacity_MJ_per_m3_K": 1.64, "heat_carriers": {"median_free_path_nm": 13, "median_speed_km_per_s": 1.7, "median_lifetime_ps": 7.9, "percent_of_heat_capacity_that_carries_half_the_heat": 2.0}, "heat_carriers_along_the_best_direction": {"median_speed_km_per_s": 1.6, "median_lifetime_ps": 6.8, "percent_of_heat_capacity_that_carries_half_the_heat": 1.4}, "heat_carriers_along_the_worst_direction": {"median_speed_km_per_s": 1.3, "median_lifetime_ps": 7.3, "percent_of_heat_capacity_that_carries_half_the_heat": 1.3}, "frequency_below_which_heat_is_carried_cm-1": {"50%": 40, "90%": 221}, "percent_of_heat_by_frequency_cm-1": {"0 to 100": 83, "100 to 200": 5, "200 to 300": 5, "300 to 400": 0, "400 to 500": 0, "500 to 600": 0, "600 to 700": 0, "700 to 800": 5, "over 800": 2}, "percent_of_heat_by_branch": {"1": 18, "2": 16, "3": 17, "4": 5, "5": 5, "6": 9, "7 to 60": 30}, "modes_that_carry_the_most_heat": [{"branch": 3, "at": "q = (1/9, 1/7, 0)", "equivalent_wavevectors": 4, "frequency_cm-1": 28, "speed_km_per_s": 3.8, "lifetime_ps": 18, "percent_of_heat": 2.8}, {"branch": 2, "at": "q = (0, 1/7, 0)", "equivalent_wavevectors": 2, "frequency_cm-1": 11, "speed_km_per_s": 1.9, "lifetime_ps": 140, "percent_of_heat": 2.7}, {"branch": 3, "at": "q = (0, 1/7, 0)", "equivalent_wavevectors": 2, "frequency_cm-1": 25, "speed_km_per_s": 4.2, "lifetime_ps": 23, "percent_of_heat": 2.2}, {"branch": 1, "at": "q = (0, 0, 1/5)", "equivalent_wavevectors": 2, "frequency_cm-1": 15, "speed_km_per_s": 1.9, "lifetime_ps": 75, "percent_of_heat": 2.2}, {"branch": 3, "at": "q = (0, 1/7, 1/5)", "equivalent_wavevectors": 4, "frequency_cm-1": 32, "speed_km_per_s": 3.2, "lifetime_ps": 13, "percent_of_heat": 1.6}, {"branch": 3, "at": "q = (1/9, 0, 0)", "equivalent_wavevectors": 2, "frequency_cm-1": 14, "speed_km_per_s": 2.2, "lifetime_ps": 53, "percent_of_heat": 1.6}, {"branch": 3, "at": "q = (1/9, 1/7, 1/5)", "equivalent_wavevectors": 8, "frequency_cm-1": 34, "speed_km_per_s": 2.6, "lifetime_ps": 10, "percent_of_heat": 1.5}, {"branch": 3, "at": "q = (0, 0, 1/5)", "equivalent_wavevectors": 2, "frequency_cm-1": 21, "speed_km_per_s": 2.6, "lifetime_ps": 27, "percent_of_heat": 1.5}], "heat_capacity_weighted_anharmonic_linewidth_percent_of_frequency": 2.4, "cubic_forces_at_classical_thermal_displacements_percent_of_harmonic": 16, "four_phonon_percent_of_heat_carrying_phonons_scattering": 13, "tunnelling_percent_of_conductivity": 8}, "ground_state": {"method": "r²SCAN", "program": "dft", "energy_above_hull_meV_per_atom": 0, "magnetic_order": "none"}, "notes_on_the_results": {"notes": ["The isotopes' scattering is by Tamura's formula, with each atom's density of modes from our own sum over 16,666 wavevectors, in place of phono3py's widths.", "The four-phonon rates are our own sum of the golden rule. Beside the quartic constants, their amplitude has the cubic ones in second order, which cancel much of the quartic term where stiff bonds swing.", "Resonances, which the three-phonon rates already count, are subtracted from the four-phonon ones, and a rate that then falls below zero is set to zero.", "The mean conductivity may not be converged, since in the relaxation-time approximation it changes by 10% between a coarser mesh of phonons and this one.", "The value along b is rough, since in the relaxation-time approximation it changes by 23% between a coarser mesh of phonons and this one.", "The conductivity would be 16% higher without four-phonon scattering, and unchanged in the relaxation-time approximation.", "Our own correction for the longest sound waves, which phono3py's mesh samples poorly, gives 10% of the conductivity.", "The grains' walls are taken to scatter every phonon. The conductivity in grains includes 0.16 W/(m K) of tunnelling, which was calculated again with the walls' scattering added to the modes' widths. The values by axis within one grain include tunnelling.", "Tunnelling isn't calculated again for the mean values without four-phonon scattering and with one isotope of each element, but is held at 0.16 W/(m K).", "By the fitted force constants, the lowest optical mode at Γ is 38 cm⁻¹, with 55% of its kinetic energy on Cl, 26% on O (15% on O2 and 11% on O1) and 19% on U; and the lowest mode of the waves that double the cell, at q = (0, 1/2, 0), is 29 cm⁻¹, moving the atoms mostly along a, with 70% of its kinetic energy on U, 19% on Cl and 10% on O. Under 40 cm⁻¹ the fit can be off by tens of cm⁻¹, and can hide a weak instability. A mode can be low because its atoms are heavy, so these shares needn't show which atom is held most loosely.", "A separate calculation of its harmonic spectrum, by frozen waves, found no imaginary mode at its own wavevectors."]}, "run_times": {"this_property": ["Drawing of randomly displaced supercells: 2 s on 4 vCPUs (AMD EPYC).", "r²SCAN single point, 68 runs: from 7 s (60 atoms, 4 k-points) to 37 s (100 atoms, 4 k-points) on 16 vCPUs (AMD EPYC), summing to 21 min.", "r²SCAN single point, 6 runs: from 24 s (60 atoms, 3 k-points) to 43 s (100 atoms, 1 k-point) on 4 vCPUs (AMD EPYC), summing to 3.2 min.", "r²SCAN DFPT permittivity and Born charges with their ground state (20 atoms, 54 k-points, 96-point k-mesh for the field's response in a reduced basis): 7.9 min on 16 vCPUs (AMD EPYC).", "phono3py and our own script, phonon Boltzmann transport with three-phonon scattering and randomly sampled four-phonon processes, after a fit of force constants to given forces (20 atoms, 315 three-phonon q-points): 12 min on 16 vCPUs (AMD EPYC).", "Together these used 11 vCPU-hours."]}}